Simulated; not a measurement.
{"series": "Ions by the loss of F from NbF₄₋ₙClₙ, in the gas", "what_changes": "the number of F ligands that Cl replaces, n", "about": "These values are gathered from the members' own records, and the series may have further members that aren't given here. A pair of members is compared in the methods that have both. The methods disagree on it if two put it in opposite orders, each by more than any stated margin, and it's otherwise too close to tell if one is within that margin. Signs are counted likewise. A percentage is null where the mean size is within the margin. Agreement between methods doesn't show that they're right.", "quantities": [{"quantity": "the threshold at 0 K of dissociative attachment, with the electron on what is lost, in eV", "methods_and_checks": ["A threshold is the least energy that an electron has to bring for the parts at rest, with no barrier or resonance calculated, and a negative one means that the step gives out energy. Single points in PySCF, in a triple-zeta basis with diffuse functions (quadruple zeta for CCSD(T)), on ωB97X-D3(BJ) structures, with a shared spin–orbit shift and, unless the value is vertical, zero-point energy. A member may never have been made. Each ion has the lowest form that any start reached. Other isomers weren't searched for, and may lie lower. Thresholds of attachment aren't checked against measurements."], "members": [{"member": "e⁻ + NbF4 → NbF3 + F⁻", "note": "The singlet of NbF3 lies too close to its triplet to be sure of its spin.", "ωB97M-V": 2.35, "PBE0-D3(BJ)": 2.38, "r²SCAN-D4": 2.54, "B2GP-PLYP-D3(BJ)": 2.35, "CCSD(T)": 2.36}, {"member": "e⁻ + NbF2Cl2 → NbFCl2 + F⁻", "ωB97M-V": 2.2, "PBE0-D3(BJ)": 2.25, "r²SCAN-D4": 2.4, "B2GP-PLYP-D3(BJ)": 2.22, "CCSD(T)": 2.21}, {"member": "e⁻ + NbFCl3 → NbCl3 + F⁻", "ωB97M-V": 2.21, "PBE0-D3(BJ)": 2.26, "r²SCAN-D4": 2.41, "B2GP-PLYP-D3(BJ)": 2.24, "CCSD(T)": 2.23}], "agreement": {"margin": 0.05, "all methods": {"on_each_member's_sign": {"agree": 3, "disagree": 0}, "on_each_pair's_order": {"agree": 2, "disagree": 0, "too_close_to_tell": 1}}, "PBE0-D3(BJ) against ωB97M-V": {"on_each_member's_sign": {"agree": 3, "disagree": 0}, "on_each_pair's_order": {"agree": 2, "disagree": 0, "too_close_to_tell": 1}, "mean_difference": 0.0433, "mean_absolute_difference_as_percent_of_the_mean_size": 1.9, "mean_absolute_difference_in_changes_between_members_as_percent_of_their_mean_size": 13.3}, "r²SCAN-D4 against ωB97M-V": {"on_each_member's_sign": {"agree": 3, "disagree": 0}, "on_each_pair's_order": {"agree": 2, "disagree": 0, "too_close_to_tell": 1}, "mean_difference": 0.197, "mean_absolute_difference_as_percent_of_the_mean_size": 8.7, "mean_absolute_difference_in_changes_between_members_as_percent_of_their_mean_size": 6.7}, "B2GP-PLYP-D3(BJ) against ωB97M-V": {"on_each_member's_sign": {"agree": 3, "disagree": 0}, "on_each_pair's_order": {"agree": 2, "disagree": 0, "too_close_to_tell": 1}, "mean_difference": 0.0167, "mean_absolute_difference_as_percent_of_the_mean_size": 0.7, "mean_absolute_difference_in_changes_between_members_as_percent_of_their_mean_size": 20.0}, "CCSD(T) against ωB97M-V": {"on_each_member's_sign": {"agree": 3, "disagree": 0}, "on_each_pair's_order": {"agree": 2, "disagree": 0, "too_close_to_tell": 1}, "mean_difference": 0.0133, "mean_absolute_difference_as_percent_of_the_mean_size": 0.6, "mean_absolute_difference_in_changes_between_members_as_percent_of_their_mean_size": 6.7}}}, {"quantity": "the threshold at 0 K of dissociative ionisation, in eV", "methods_and_checks": ["A threshold is the least energy that an electron has to bring for the parts at rest, with no barrier or resonance calculated, and a negative one means that the step gives out energy. Single points in PySCF, in a triple-zeta basis with diffuse functions (quadruple zeta for CCSD(T)), on ωB97X-D3(BJ) structures, with a shared spin–orbit shift and, unless the value is vertical, zero-point energy. A member may never have been made. Each ion has the lowest form that any start reached. Other isomers weren't searched for, and may lie lower. The check that follows covers only the members that are marked as within it. On 16 measured thresholds of dissociative ionisation (of halomethanes, three hydrides and three carbonyls), ωB97M-V is off by a mean of 0.25 eV (2.1%), which passes the limit of 3% that was set beforehand, as do its trends."], "members": [{"member": "e⁻ + NbF4 → NbF3⁺ + F + 2 e⁻", "ωB97M-V": 14.02, "PBE0-D3(BJ)": 13.94, "r²SCAN-D4": 14.01, "B2GP-PLYP-D3(BJ)": 13.99, "CCSD(T)": 14.03}, {"member": "e⁻ + NbF2Cl2 → NbFCl2⁺ + F + 2 e⁻", "ωB97M-V": 13.81, "PBE0-D3(BJ)": 13.67, "r²SCAN-D4": 13.73, "B2GP-PLYP-D3(BJ)": 13.7, "CCSD(T)": 13.74}, {"member": "e⁻ + NbFCl3 → NbCl3⁺ + F + 2 e⁻", "ωB97M-V": 13.65, "PBE0-D3(BJ)": 13.49, "r²SCAN-D4": 13.56, "B2GP-PLYP-D3(BJ)": 13.5, "CCSD(T)": 13.56}], "agreement": {"margin": 0.05, "all methods": {"on_each_member's_sign": {"agree": 3, "disagree": 0}, "on_each_pair's_order": {"agree": 3, "disagree": 0}}, "PBE0-D3(BJ) against ωB97M-V": {"on_each_member's_sign": {"agree": 3, "disagree": 0}, "on_each_pair's_order": {"agree": 3, "disagree": 0}, "mean_difference": -0.127, "mean_absolute_difference_as_percent_of_the_mean_size": 0.9, "mean_absolute_difference_in_changes_between_members_as_percent_of_their_mean_size": 21.6}, "r²SCAN-D4 against ωB97M-V": {"on_each_member's_sign": {"agree": 3, "disagree": 0}, "on_each_pair's_order": {"agree": 3, "disagree": 0}, "mean_difference": -0.06, "mean_absolute_difference_as_percent_of_the_mean_size": 0.4, "mean_absolute_difference_in_changes_between_members_as_percent_of_their_mean_size": 21.6}, "B2GP-PLYP-D3(BJ) against ωB97M-V": {"on_each_member's_sign": {"agree": 3, "disagree": 0}, "on_each_pair's_order": {"agree": 3, "disagree": 0}, "mean_difference": -0.0967, "mean_absolute_difference_as_percent_of_the_mean_size": 0.7, "mean_absolute_difference_in_changes_between_members_as_percent_of_their_mean_size": 32.4}, "CCSD(T) against ωB97M-V": {"on_each_member's_sign": {"agree": 3, "disagree": 0}, "on_each_pair's_order": {"agree": 3, "disagree": 0}, "mean_difference": -0.05, "mean_absolute_difference_as_percent_of_the_mean_size": 0.4, "mean_absolute_difference_in_changes_between_members_as_percent_of_their_mean_size": 27.0}}}, {"quantity": "the threshold at 0 K of dissociative attachment, with the electron on what remains, in eV", "methods_and_checks": ["A threshold is the least energy that an electron has to bring for the parts at rest, with no barrier or resonance calculated, and a negative one means that the step gives out energy. Single points in PySCF, in a triple-zeta basis with diffuse functions (quadruple zeta for CCSD(T)), on ωB97X-D3(BJ) structures, with a shared spin–orbit shift and, unless the value is vertical, zero-point energy. A member may never have been made. Each ion has the lowest form that any start reached. Other isomers weren't searched for, and may lie lower. Thresholds of attachment aren't checked against measurements."], "members": [{"member": "e⁻ + NbF4 → NbF3⁻ + F", "note": "The methods disagree on the spin of NbF3⁻: the quartet is lower in PBE0-D3(BJ) and r²SCAN-D4, by up to 0.12 eV. The relaxed NbF3⁻ is taken as the doublet in every method.", "ωB97M-V": 4.63, "PBE0-D3(BJ)": 4.68, "r²SCAN-D4": 4.92, "B2GP-PLYP-D3(BJ)": 4.64, "CCSD(T)": 4.57}, {"member": "e⁻ + NbF2Cl2 → NbFCl2⁻ + F", "ωB97M-V": 3.8, "PBE0-D3(BJ)": 3.75, "r²SCAN-D4": 4.04, "B2GP-PLYP-D3(BJ)": 3.91, "CCSD(T)": 3.85}, {"member": "e⁻ + NbFCl3 → NbCl3⁻ + F", "ωB97M-V": 3.38, "PBE0-D3(BJ)": 3.37, "r²SCAN-D4": 3.68, "B2GP-PLYP-D3(BJ)": 3.54, "CCSD(T)": 3.46}], "agreement": {"margin": 0.05, "all methods": {"on_each_member's_sign": {"agree": 3, "disagree": 0}, "on_each_pair's_order": {"agree": 3, "disagree": 0}}, "PBE0-D3(BJ) against ωB97M-V": {"on_each_member's_sign": {"agree": 3, "disagree": 0}, "on_each_pair's_order": {"agree": 3, "disagree": 0}, "mean_difference": -0.00333, "mean_absolute_difference_as_percent_of_the_mean_size": 0.9, "mean_absolute_difference_in_changes_between_members_as_percent_of_their_mean_size": 8.0}, "r²SCAN-D4 against ωB97M-V": {"on_each_member's_sign": {"agree": 3, "disagree": 0}, "on_each_pair's_order": {"agree": 3, "disagree": 0}, "mean_difference": 0.277, "mean_absolute_difference_as_percent_of_the_mean_size": 7.0, "mean_absolute_difference_in_changes_between_members_as_percent_of_their_mean_size": 4.8}, "B2GP-PLYP-D3(BJ) against ωB97M-V": {"on_each_member's_sign": {"agree": 3, "disagree": 0}, "on_each_pair's_order": {"agree": 3, "disagree": 0}, "mean_difference": 0.0933, "mean_absolute_difference_as_percent_of_the_mean_size": 2.4, "mean_absolute_difference_in_changes_between_members_as_percent_of_their_mean_size": 12.0}, "CCSD(T) against ωB97M-V": {"on_each_member's_sign": {"agree": 3, "disagree": 0}, "on_each_pair's_order": {"agree": 3, "disagree": 0}, "mean_difference": 0.0233, "mean_absolute_difference_as_percent_of_the_mean_size": 1.6, "mean_absolute_difference_in_changes_between_members_as_percent_of_their_mean_size": 11.2}}}]}